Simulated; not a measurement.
{"formula": "V6FeNi", "space_group": "Pm-3", "property": "relaxed structure and formation energy", "method": {"name": "r²SCAN", "program": "dft", "known_error": "On magnetic metals in our tests, it missed measured formation enthalpies by 0.08 eV per atom and volumes by 2% on average. Its competing phases and elements may have used one too. Put on one zero, their energies agreed within 0.13 meV per atom in nine of ten, but about one magnetic run in fifty ended in another state."}, "notes": ["A learned potential took the relaxation's first steps, and DFT finished it. No distortion of lower symmetry was looked for, except any that an order of spins or orbitals brings, so the crystal may be unstable against one.", "The hull is built from a list of measured and predicted phases of these elements, in the same method. Most of those were relaxed by a learned potential and then loosely by DFT, which in a few left the potential's cell as it was.", "In our tests the cohesive energies of 22 transition metals missed by 0.4 eV per atom on average, and a compound carries its elements' errors in proportion.", "The states at the Fermi level are averaged over about 0.1 eV.", "The formation energy is relative to bcc V, ferromagnetic bcc Fe and ferromagnetic fcc Ni.", "Our list of phases has no other structure of this formula, so none was compared.", "The relaxed crystal is itself among the listed phases, one from the Materials Project.", "r²SCAN puts the magnetic metals Cr, Fe and Co too low in energy beside many of their compounds, so one that has been made can seem unstable, most of all where that element is among its competing phases. In our tests, the formation energies of CoSb, Co₂P, Zr₂Co, HfCo₂, FeGe, FeSi and Cr₃Si lay about 0.1 to 0.2 eV per atom above measured ones, but those of Pt's alloys with Cr or Fe (CrPt₃, FePt, FePt₃ and Fe₃Pt) lay about as far below.", "r²SCAN can give a metal moments that are too large, or that the real one lacks, and can choose the wrong order."], "values": {"formation_energy_eV_per_atom": -0.128, "energy_above_hull_meV_per_atom": 0, "cohesive_energy_eV_per_atom": 4.8, "band_gap_eV": 0.0, "states_at_fermi_level_per_eV_per_atom": 0.69, "unenhanced_sommerfeld_coefficient_mJ_per_K2_per_mol_of_atoms": 1.63, "density_g_per_cm3": 7.01, "volume_Å3_per_atom": 12.45, "magnetic_order": "antiferromagnetic", "kind_of_order_is_decided_in_this_method": true, "net_moment_μB_per_formula_unit": 0.0, "dimensions_of_bonding": 3, "is_polar": false, "nearest_neighbours_Å": {"V–V": 2.3, "V–Fe": 2.59, "V–Ni": 2.59}, "neighbours": {"V": "10 V (1 at 2.30, 1 at 2.33 and 8 at 2.84 Å), 2 Fe at 2.59 Å and 2 Ni at 2.59 Å", "Fe": "12 V at 2.59 Å [icosahedron]", "Ni": "12 V at 2.59 Å [icosahedron]"}, "lowest_mixture_of_other_formulas": [{"formula": "V3Ni", "space_group": "Pm-3n", "share_of_atoms": 0.5, "formation_energy_eV_per_atom": -0.17, "structure_is_from": "the Materials Project"}, {"formula": "V3Fe", "space_group": "P4/mmm", "share_of_atoms": 0.5, "formation_energy_eV_per_atom": -0.085, "structure_is_by_analogy": true}], "energy_above_that_mixture_meV_per_atom": 0}, "structure": {"cell": {"a": 4.635}, "sites": [["V", "6f", 0.2485, 0, 0.5], ["Fe", "1a", 0, 0, 0], ["Ni", "1b", 0.5, 0.5, 0.5]], "relaxed_in": "r²SCAN", "before_relaxation": {"source": "a calculated one from the Materials Project", "space_group": "Pm-3", "cell": {"a": 4.63}, "sites": [["V", "6f", 0.2479, 0, 0.5], ["Fe", "1a", 0, 0, 0], ["Ni", "1b", 0.5, 0.5, 0.5]]}}, "run_times": {"relaxation_and_ground_state": ["The learned potential PET-OMat, first guess at the structure, which DFT may not use (8 atoms): 13 s on 4 vCPUs (AMD EPYC).", "r²SCAN single point, 13 runs (8 atoms): from 7 s (432 k-points, light settings) to 38 s (432 k-points, spin-polarised, light settings) on 4 vCPUs (AMD EPYC), summing to 4.5 min.", "r²SCAN single point, 10 runs (spin-polarised): from 15 s (8 atoms, 432 k-points, light settings) to 33 s (16 atoms, 6×6×6 k-mesh, light settings) on 16 vCPUs (AMD EPYC), summing to 3.3 min.", "r²SCAN relaxation, 3 runs (spin-polarised): from 14 s (8 atoms, 432 k-points, 7 steps) to 20 s (16 atoms, 6×6×6 k-mesh, 6 steps) on 16 vCPUs (AMD EPYC), summing to 49 s.", "r²SCAN single point, 2 runs (8 atoms, 432 k-points, spin-polarised, light settings): 40 to 91 s each on 4 vCPUs (AMD EPYC).", "r²SCAN single point with band energies (16 atoms, 432 k-points, bands at 61 k-points, spin-polarised): 22 s on 16 vCPUs (AMD EPYC).", "Together these used 99 vCPU-minutes."]}}